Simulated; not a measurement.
{"formula": "WMn2B", "space_group": "Cmcm", "property": "Bader charges", "method": {"name": "r²SCAN, with Bader's analysis of the density", "program": "our DFT code", "known_error": "In our tests on over 100 crystals, our DFT code's and VASP's mean charges of an element differed by 0.01 e in the median, and by about 0.3 e at most, in perchlorates, where our DFT code's match a calculation with all the electrons."}, "notes": ["A Bader charge is not an oxidation state: in a salt it's usually smaller, and in an alloy it also counts how the atoms share the space.", "Our own script averages the atoms' charges, and gives any maximum of the density on a bond between two like atoms of a non-metal or metalloid to those atoms.", "Electrons between the atoms, as in an electride, count as an atom's unless the density has a maximum there.", "The values leave out spin–orbit coupling.", "The remaining notes are on the crystal's structure and ground state.", "r²SCAN can give a metal moments that are too large, or that the real one lacks, and can choose the wrong order."], "structure": {"cell": {"a": 3.09, "b": 8.541, "c": 6.559}, "sites": [["W", "4c", 0, 0.058, 0.25], ["Mn", "8f", 0, 0.3538, 0.0538], ["B", "4c", 0, 0.7672, 0.25]], "relaxed_in": "r²SCAN", "starting_structure": "a calculated one, made by putting other elements into a structure from the Materials Project or the Crystallography Open Database and relaxing it with the learned potential PET-OMat"}, "values": {"mean_charges_e": {"W": 0.52, "Mn": 0.26, "B": -1.05}, "mean_basin_volumes_Å3": {"W": 14.5, "Mn": 10.0, "B": 8.9}}, "ground_state": {"method": "r²SCAN", "program": "our DFT code", "energy_above_hull_meV_per_atom": 68, "magnetic_order": "antiferromagnetic"}, "run_times": {"this_property": ["Our DFT code, r²SCAN single point with Bader charges (16 atoms, 520 k-points, spin-polarised): 42 s on 16 vCPUs (AMD EPYC)."]}}